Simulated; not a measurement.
{"formula": "CsKWS4", "space_group": "P2_1/m", "property": "effective masses", "method": {"name": "r²SCAN+rVV10 without spin–orbit coupling or phonons, as the bare bands' conductivity masses, averaged over each edge's carriers at 300 K", "program": "The DFT code and BoltzTraP2 26.3.1", "known_error": "In our tests against HSE06 with spin–orbit coupling, r²SCAN's mean masses were 8% off for the electrons of 12 semiconductors and 13% off for the holes of nine, which were mostly too light."}, "notes": ["A carrier's mass is the harmonic mean over directions.", "The distance to the next band is the least at one k-point, among the states within 0.1 eV of the edge.", "Values are capped at 50 mₑ. A heavier mass is only rough, and the interpolation's noise can make it far too light.", "Coordinates of k are in the reciprocal axes of the conventional cell.", "The remaining notes are on the crystal's structure and ground state.", "The gap in r²SCAN+rVV10 is typically 20 to 30% too narrow, by our tests."], "structure": {"cell": {"a": 6.488, "b": 6.996, "c": 9.776, "beta": 107.14}, "sites": [["Cs", "2e", 0.2289, 0.25, 0.1079], ["K", "2e", 0.8065, 0.25, 0.5075], ["W", "2e", 0.3827, 0.25, 0.7179], ["S", "2e", 0.3022, 0.25, 0.482], ["S", "2e", 0.733, 0.25, 0.8159], ["S", "4f", 0.2426, -0.0032, 0.7867]], "relaxed_in": "r²SCAN+rVV10", "starting_structure": "a calculated one from the Alexandria database"}, "values": {"electron_mass_mₑ": 2.0, "electron_masses_by_direction_mₑ": {"along b": 0.97, "at 4° from the normal to the ab plane": 2.8, "at 4° from a": 10}, "electron_density_of_states_mass_mₑ": 4.2, "effective_density_of_conduction_states_at_300_K_per_cm3": 2.1e+20, "conduction_bottom_at": "zone-boundary point k = (0.5, 0, 0)", "distance_to_the_next_conduction_band_eV": 0.01, "hole_mass_mₑ": 1.4, "hole_masses_by_direction_mₑ": {"along b": 0.77, "along a": 1.1, "normal to the ab plane": "over 50"}, "hole_density_of_states_mass_mₑ": 3.2, "effective_density_of_valence_states_at_300_K_per_cm3": 1.4e+20, "valence_top_at": "zone-boundary point k = (0.5, 0, −0.5)", "distance_to_the_next_valence_band_eV": 0.0}, "ground_state": {"method": "r²SCAN+rVV10", "program": "dft", "energy_above_hull_meV_per_atom": 0, "magnetic_order": "none"}, "notes_on_the_results": {"notes": ["Holes, whose edge lies at the zone-boundary point k = (0.5, 0, −0.5): 0.77 mₑ along b, 1.13 along a and 210 normal to the ab plane, with a harmonic mean of 1.37. Their density-of-states mass, with all bands and valleys, is 3.20 mₑ. At the edge's own wavevector, the next band lies 0.02 eV lower. Among the states within 0.1 eV of the edge, that vertical distance falls to zero."]}, "run_times": {"this_property": ["r²SCAN+rVV10 single point with band energies, 5 runs (14 atoms, 24 k-points): from 7 s (bands at 45 k-points) to 40 s (bands at 255 k-points) on 16 vCPUs, summing to 1.7 min.", "r²SCAN+rVV10 single point with band energies (14 atoms, 24 k-points, bands at 1 k-point): 12 s on 4 vCPUs (Intel Xeon).", "BoltzTraP2, band interpolation and Boltzmann transport (14 atoms, 8 bands, 533 irreducible k-points): 6 s on 4 vCPUs (AMD EPYC).", "Together these used 28 vCPU-minutes."]}}